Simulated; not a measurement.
{"formula": "Y2Mg2Ru", "space_group": "I4/mmm", "property": "optical response and colour of a metal", "method": {"name": "r²SCAN", "program": "dft", "known_error": "In our tests on 21 metals, its reflectance near 633 nm missed the measured one by 4 percentage points in the median, but by 19 to 28 in copper, TiN and AuAl₂, and in an earlier test by 38 in VN."}, "notes": ["The spectrum is that of independent particles, without local fields or spin–orbit coupling. The free electrons' damping isn't calculated, but taken as 0.1 eV. The transitions between bands are smeared by 0.1 eV, and their lifetimes, which would smooth peaks and dips, are left out.", "A reflectance is a flat surface's at normal incidence, and the colour is that of its mirror reflection in daylight. They and ε are means over polarisations. The film is free-standing and has that mean ε, and the sunlight is AM1.5G. The sphere is far smaller than the wavelength, and a value for a range is a mean over photon energy.", "The lowest plasmon is taken as the first energy at which ε₁ rises through zero with an ε₂ under 2, or under 5 if that zero is sharp. The strongest peak of energy loss can lie far higher. Over 8 eV ε₁ often grazes zero, so the plasmon can be many eV wide, and another zero could have counted. Its energy hasn't been tested against measurement."], "structure": {"cell": {"a": 3.432, "c": 20.249}, "sites": [["Y", "4e", 0, 0, 0.4191], ["Mg", "4e", 0, 0, 0.2035], ["Ru", "2a", 0, 0, 0]], "relaxed_in": "r²SCAN", "starting_structure": "a calculated one from the Open Quantum Materials Database"}, "values": {"unscreened_plasma_energy_of_free_electrons_eV": 4.5, "least_unscreened_plasma_energy_over_polarisations_eV": 4.17, "polarisation_of_plasmon_and_onset": "along c", "lowest_plasmon_eV": 11.89, "interband_onset_eV": null, "reflectance_percent": {"450 nm": 58, "550 nm": 59, "633 nm": 60, "650 nm": 61}, "permittivity_at_633_nm": {"ε1": -6.5, "ε2": 20}, "interband_ε2": {"0.5 eV": 24, "0.75 eV": 22, "1 eV": 32, "1.25 eV": 34, "1.5 eV": 28, "2 eV": 19, "3 eV": 9.4, "5 eV": 6.0}, "plasmonic_quality_−ε1/ε2_at_633_nm": 0.32, "colour_CIELAB": {"L*": 81, "a*": 0, "b*": 2, "C*": 2}, "sunlight_absorbed_by_an_opaque_piece_percent": 39, "daylight_through_a_10_nm_film_percent": 24, "width_of_hyperbolic_range_eV": 0.0, "absorption_of_a_small_sphere_in_water_um2_per_um3": {"400 to 700 nm": 19, "700 to 1350 nm": 4.9}, "mean_interband_ε2_from_800_to_2500_nm": 27}, "ground_state": {"method": "r²SCAN", "program": "dft", "energy_above_hull_meV_per_atom": 0, "magnetic_order": "none"}, "notes_on_the_results": {"notes": ["The free electrons' plasma energy is 4.50 eV (4.2 across c and 5.1 along c). The plasmon is given for light polarised along c, where the crystal conducts best. With the transitions between bands, the lowest plasmon lies at 11.89 eV, where that polarisation's ε₁ rises through zero and ε₂, with the free electrons' part, is 0.36.", "Up to 8 eV, the mean ε₂ of the transitions between bands has a local peak of 33 at 1.2 eV. For light polarised along c, the ε₂ of the transitions between bands is already over 1 at 0.3 eV, the lowest energy that is looked at, so no onset is given. A clear window, in which it stays under 1 just above the plasmon, is looked for only where the plasmon lies under 5 eV.", "At 633 nm, depending on the polarisation, it reflects 59% across c and 64% along c, a contrast of 6 points by the unrounded values.", "The absorption of a small sphere of it in water has no strong, clear peak between 0.5 and 5 eV, but rises to 88 μm² per μm³ by 5 eV. The sphere's plasmon needs ε₁ near −3.5 and a small ε₂.", "From 0.82 eV to 1.25 eV, ε₁ is negative for one polarisation and positive for another. But to count as hyperbolic it has to be larger in size than ε₂ in both, and no such range is 0.05 eV wide. Within that stretch it comes nearest at 0.92 eV, where ε is 11 + 31i across c and −8.9 + 25i along c."]}, "run_times": {"this_property": ["r²SCAN single point with independent-particle optics (5 atoms, 675 k-points, 49 empty bands): 4.2 min on 4 vCPUs (AMD EPYC)."]}}